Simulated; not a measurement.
{"formula": "KGe2N3", "space_group": "Cmc2_1", "property": "effective masses", "method": {"name": "r²SCAN without spin–orbit coupling or phonons, as the bare bands' conductivity masses, averaged over each edge's carriers at 300 K", "program": "The DFT code and BoltzTraP2 26.3.1", "known_error": "In our tests against HSE06 with spin–orbit coupling, r²SCAN's mean masses were 8% off for the electrons of 12 semiconductors and 13% off for the holes of nine, which were mostly too light."}, "notes": ["A carrier's mass is the harmonic mean over directions.", "The distance to the next band is the least at one k-point, among the states within 0.1 eV of the edge.", "The remaining notes are on the crystal's structure and ground state.", "One of its competing phases is an azide, and r²SCAN makes azides too stable beside N₂. So an azide can seem stable though the real one would release energy by giving off N₂.", "The gap in r²SCAN is typically 20 to 30% too narrow, by our tests."], "values": {"electron_mass_mₑ": 0.26, "electron_masses_by_direction_mₑ": {"along c": 0.24, "along b": 0.26, "along a": 0.29}, "electron_density_of_states_mass_mₑ": 0.26, "effective_density_of_conduction_states_at_300_K_per_cm3": 3.3e+18, "conduction_bottom_at": "Γ", "distance_to_the_next_conduction_band_eV": 1.73, "hole_mass_mₑ": 1.5, "hole_masses_by_direction_mₑ": {"along a": 0.7, "along b": 2.8, "along c": 5.0}, "hole_density_of_states_mass_mₑ": 2.6, "effective_density_of_valence_states_at_300_K_per_cm3": 1e+20, "valence_top_at": "Γ", "distance_to_the_next_valence_band_eV": 0.35}, "structure": {"cell": {"a": 9.997, "b": 5.954, "c": 5.262}, "sites": [["K", "4a", 0, 0.1541, 0], ["Ge", "8b", 0.1735, 0.3565, 0.48], ["N", "4a", 0, 0.2991, 0.5128], ["N", "8b", 0.2359, 0.3821, 0.144]], "relaxed_in": "r²SCAN", "starting_structure": "a calculated one from the Materials Project"}, "ground_state": {"method": "r²SCAN", "program": "dft", "energy_above_hull_meV_per_atom": 0, "magnetic_order": "none"}, "run_times": {"this_property": ["r²SCAN single point with band energies, 3 runs (12 atoms, 72 k-points): from 15 s (bands at 1 k-point) to 29 s (bands at 84 k-points) on 4 vCPUs (Intel Xeon), summing to 69 s.", "r²SCAN single point with band energies, 4 runs (12 atoms, 72 k-points): from 17 s (bands at 230 k-points) to 34 s (bands at 202 k-points) on 16 vCPUs (Intel Xeon), summing to 90 s.", "BoltzTraP2, band interpolation and Boltzmann transport (12 atoms, 3 bands, 564 irreducible k-points): 24 s on 4 vCPUs (AMD EPYC).", "Together these used 30 vCPU-minutes."]}}